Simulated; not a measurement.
{"formula": "Sc2CoNiGa4", "space_group": "Amm2", "property": "orbital make-up of the electronic states", "method": {"name": "r²SCAN, with Löwdin's projections of the states", "program": "our DFT code", "known_error": "In our tests on 61 crystals, our DFT code and VASP agreed within 0.05 eV on a centre and 1 point on a share nine times in ten, but another choice of orbitals often changes a share by 10 to 60% of itself, and typically moves a centre by 0.1 eV, or by 0.3 for an early metal's d and 0.7 for a metal's p."}, "notes": ["Our DFT code projects the states on free atoms' orbitals, made orthogonal by Löwdin's method, and our own script averages over energy, so counts and shares are approximate.", "A shell's centre is the mean energy of the middle 80% of its filled states, over all its element's atoms, and its marks are the means around their 10% and 90% points. Its count includes its share of the bonds, so a formally empty shell has one too.", "Energies are from the Fermi level, and states are counted down to −12 eV, or −17 for Sc 3d, Ga 4s and Ga 4p. A shell may have gaps between its marks, so its centre is a mean and needn't be a level. Weight in a distant band can pull a mark far out, and the centre too.", "Densities of states are of both spins, and are converged to about 5%, except beside narrow peaks and in dips. Those at the Fermi level are averaged over about 0.1 eV, so beside a steep edge they take in its tail.", "The rest of the states lies in shells that aren't named, such as most elements' outer s, or in no orbital, as between the atoms. Most metals' empty p shells aren't projected on, so their neighbours' counts and shares take in part of that weight.", "The d shell of Sc is wide enough to take in part of the neighbours' states, so its weight in the filled states and at the Fermi level can be too high.", "The remaining notes are on the crystal's structure and ground state.", "r²SCAN puts the magnetic metals Cr, Fe and Co too low in energy beside many of their compounds, so one that has been made can seem unstable, most of all where that element is among its competing phases."], "values": {"filled_shells": {"Sc 3d": {"electrons_per_atom": 1.8, "centre_eV": -1.98, "lower_mark_eV": -6.0, "upper_mark_eV": -0.2}, "Co 3d": {"electrons_per_atom": 8.0, "centre_eV": -1.37, "lower_mark_eV": -2.8, "upper_mark_eV": -0.5}, "Ni 3d": {"electrons_per_atom": 8.9, "centre_eV": -2.09, "lower_mark_eV": -3.2, "upper_mark_eV": -1.1}, "Ga 4s": {"electrons_per_atom": 1.1, "centre_eV": -6.79, "lower_mark_eV": -9.5, "upper_mark_eV": -2.5}, "Ga 4p": {"electrons_per_atom": 2.4, "centre_eV": -3.21, "lower_mark_eV": -7.5, "upper_mark_eV": -0.6}}, "states_at_the_fermi_level_per_eV_per_atom": 0.59, "mean_states_per_eV_per_atom_in_ranges_from_the_fermi_level": {"−1.5 to 0 eV": 0.92, "−0.3 to 0 eV": 0.67, "0 to 0.3 eV": 0.47, "0 to 1.5 eV": 0.41}, "shares_at_the_fermi_level_percent": {"Sc 3d": 34, "Ga 4p": 27, "Co 3d": 23, "Ni 3d": 8, "Ga 4s": 3, "the rest": 5}, "states_at_the_fermi_level_per_eV_per_atom_of_its_element": {"Sc 3d": 0.81, "Co 3d": 1.06, "Ni 3d": 0.4, "Ga 4s": 0.03, "Ga 4p": 0.31}}, "structure": {"cell": {"a": 6.471, "b": 3.992, "c": 9.467}, "sites": [["Sc", "2a", 0, 0, 0], ["Sc", "2b", 0.5, 0, 0.1456], ["Co", "2a", 0, 0, 0.2783], ["Ni", "2b", 0.5, 0, 0.8642], ["Ga", "4c", 0.1987, 0, 0.712], ["Ga", "4c", 0.3005, 0, 0.4308]], "relaxed_in": "r²SCAN", "starting_structure": "a calculated one from the Open Quantum Materials Database"}, "ground_state": {"method": "r²SCAN", "program": "our DFT code", "energy_above_hull_meV_per_atom": 11, "magnetic_order": "none"}, "notes_on_the_results": {"notes": ["Within 1.5 eV of the Fermi level the density of states, per eV and atom and averaged over about 0.1 eV, is highest (1.31) at the lower end of that range. Within 1.5 eV of the Fermi level it is lowest (0.22) at +0.85 eV."]}, "run_times": {"this_property": ["Our DFT code, r²SCAN single point with density of states (8 atoms, 600 k-points, 3,240-point k-mesh for the density of states): 59 s on 16 vCPUs (AMD EPYC)."]}}